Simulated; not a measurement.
{"formula": "MgC2", "space_group": "P4_2/mnm", "property": "point defect", "of": {"defect": "C vacancy"}, "method": {"name": "r²SCAN supercell at one k-point, searched from several starting structures in PBEsol, corrected for its size, and set against HSE06's band edges", "program": "VASP 6.6.1, with our DFT code for the band edges and the permittivity, and pydefect 0.10.1 for the correction"}, "notes": ["Charges from +4 to −2 were calculated, in a supercell of 60 atoms whose images lie 9.9 Å apart. There, at one mean-value k-point, away from Γ, VASP relaxed 15 defect structures with PBEsol, and then, with r²SCAN, the best at each charge that the defect held. A relaxation stops, often at its first step in the second functional, once it is predicted to gain under 4 meV more in the first or 8 meV in the second, and that gain is counted. One that runs out of steps may have up to 50 meV left. The size correction (after Kumagai and Oba) uses a static permittivity taken as 17 to over 200 by axis. In our DFT code's perturbation theory with r²SCAN a polar vibration is imaginary, at 110i cm⁻¹, so the crystal has no static permittivity of its own, and that vibration is taken as real and very soft.", "Only the nearest neighbours are listed, so longer bonds may be left out.", "The remaining notes are on the crystal's structure and ground state.", "The gap in r²SCAN is typically 20 to 30% too narrow, by our tests."], "caution": "Some of these results are doubtful; see the notes after them.", "structure": {"cell": {"a": 3.936, "c": 4.935}, "sites": [["Mg", "2a", 0, 0, 0], ["C", "4f", 0.3882, 0.3882, 0]], "relaxed_in": "r²SCAN", "starting_structure": "a calculated one from the Materials Project"}, "values": {"stable_charges": null, "transition_levels": null, "formation_energy_with_fermi_level_at_valence_band_top_eV": null, "formation_energy_with_fermi_level_in_mid_gap_eV": null}, "ground_state": {"method": "r²SCAN", "program": "our DFT code", "energy_above_hull_meV_per_atom": 310, "magnetic_order": "none"}, "notes_on_the_results": {"notes": ["By its imaginary polar vibration the perfect crystal would distort at 0 K, and these numbers are for the undistorted form.", "The band edges are HSE06's, by our DFT code, 3.8 eV apart. Aligned by the mean electrostatic potential, HSE06's valence-band top lies 0.64 eV below r²SCAN's, and its conduction-band bottom 0.21 eV above r²SCAN's, whose gap is 2.92 eV with the supercell's settings. Unless it is said below, a deep level stays put while those edges move, so its depth changes by that edge's shift.", "The defect's levels aren't settled, since at a charge of +3 the whole cell rearranged. Started from the same rearrangement, the perfect supercell gains nothing that matters in PBEsol, so the rearrangement is the defect's own, and reaches too far for this cell.", "The study goes on without counting those runs of the defect, so none of the numbers below is settled. Started from the distortion around one of the defect's states, the perfect supercell falls by 0.22 eV in PBEsol, and each state's energy may hold a gain of that kind. As the Fermi level rises through the gap, the defect's charge goes from +4 to +3, then +2, then −2. (+4/+3) lies 1.89 eV above the valence-band top and 1.89 eV below the conduction-band bottom. (+3/+2) lies 1.97 eV above the valence-band top and 1.80 eV below the conduction-band bottom. (+2/−2) lies 3.55 eV above the valence-band top and 0.22 eV below the conduction-band bottom. It takes more than one electron at once (negative U), and there the charge +1 lies 0.21 eV higher by a hydrogen-like estimate, 0 lies 0.43 eV higher by a hydrogen-like estimate and −1 lies 0.61 eV higher.", "At a charge of +2, one C atom nearby moves 1.9 Å, and then has 2 C at 1.40 Å. At a charge of −2, its nearest C (at first 1.25 Å away) moves about 0.6 Å inwards. At a charge of +3, with one unpaired electron and 72% of the atoms' spin on three C, one C atom nearby moves 1.9 Å away from the site, and then has 2 C at 1.38 to 1.41 Å. At a charge of +4, one C atom nearby moves 1.8 Å away from the site, and then has 2 C at 1.34 Å, while one other C atom moves 0.9 Å towards the site.", "Formation energy, not settled: −2.20 eV with the Fermi level in mid-gap (−9.74 eV at the valence-band top and 0.78 eV at the conduction-band bottom), under the conditions of growth that favour the defect most, with a chemical potential, counted from the element at 0 K, of 0.00 eV for C, in equilibrium with elemental C. Where the energy is below zero, the defect would form until it had moved the Fermi level. These energies put the crystal 310 meV per atom above its competing phases of other formulas, so it is taken as level with them, which narrows the chemical potentials' range or fixes them.", "At a charge of +3 the defect can capture a hole from the valence-band top, which frees 1.89 eV. Its luminescence isn't settled, since its levels aren't, so these numbers are only for information. The atoms then rearrange, by 15.6 amu^½ Å in mass-weighted distance, and give 1.38 eV to phonons, so the emission peaks at 0.51 eV. Of that relaxation, 0.63 eV is the correction for the cell's size, mostly for the ions' polarisation beyond it. The motion and its forces are only those within the cell. An atom moves by 1.5 Å or more, so that distance is too long if a like site lies nearer. By the forces that set off that motion, the phonons' mean energy is 28 meV, and so the Huang–Rhys factor is 50. That makes the band 0.46 eV wide at half its height in the cold, and 0.66 eV at 300 K. The two states' parabolas cross 0.05 eV up, which is the classical barrier to capture without light. Any error in HSE06's gap passes into these energies.", "At a charge of +3 at least one starting structure didn't settle, or rearranged the whole cell, and is left out. That near the conduction-band bottom, and at so high a charge, (+2/−2) may not lie in the gap at all, given the error of the correction for the cell's size.", "These further numbers aren't settled. Another state at a charge of +3 isn't counted, since the whole cell rearranged. If it is counted, then by r²SCAN's own states, at +4, +3, +2, +1, 0, −1 and −2, (+4/+3) lies 1.12 eV above the valence-band top, and (+3/+2) lies 1.04 eV below the conduction-band bottom. The formation energy in mid-gap is then −2.97 eV, under the conditions of growth that favour the defect most."], "on_the_method": {"known_error": "This sort of defect wasn't checked systematically, but donors' levels deeper than 0.1 eV were 0.4 eV from measured ones on average, and anion vacancies' 0.6 eV; formation energies were 0.5 eV off for Schottky and Frenkel pairs, nearly all in halides, and a like calculation of neutral oxygen vacancies was 0.8 eV off."}}, "run_times": {"this_property": ["Our DFT code, r²SCAN single point (6 atoms, 108 k-points): 5 s on 4 vCPUs (AMD EPYC).", "Our DFT code, HSE06 single point with band energies (6 atoms, 108 k-points, bands at 4 k-points): 14 s on 16 vCPUs (AMD EPYC).", "Our DFT code, r²SCAN single point with band energies (6 atoms, 256 k-points, bands at 4 k-points): 6 s on 4 vCPUs (AMD EPYC).", "Our DFT code, r²SCAN DFPT Γ-point phonons, permittivity and Born charges with their ground state (6 atoms, 108 k-points, further k-points of its own for the field's response): 18 s on 4 vCPUs (AMD EPYC).", "pydefect, finite-size charge corrections, 21 runs: 2 to 4 s each on 4 vCPUs (AMD EPYC), summing to 53 s.", "Its runs, timed or not, include those on the perfect crystal, and any on an element, but not those behind its hull of competing phases."]}}